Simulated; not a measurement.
{"formula": "K2FeF6", "space_group": "C2/m", "property": "relaxed structure and formation energy", "method": {"name": "r²SCAN+U (U = 2.5 eV on Fe)", "program": "dft", "known_error": "On oxides and halides with a U in our tests, it missed measured formation enthalpies by 0.03 eV per atom and volumes by 1% on average. Its competing phases and elements may have used any of our builds. Put on one zero, their energies agreed within 0.13 meV per atom in nine of ten, but about one magnetic run in fifty ended in another state."}, "notes": ["A learned potential took the relaxation's first steps, and DFT finished it. No distortion of lower symmetry was looked for, except any that an order of spins or orbitals brings, so the crystal may be unstable against one.", "The hull is built from a list of measured and predicted phases of these elements, in the same method. Most of those were relaxed by a learned potential and then loosely by DFT, which in a few left the potential's cell as it was.", "The energies of the metals with a U, and of O₂, F₂ and Cl₂, each have a shift that is fitted to measured formation enthalpies.", "In our tests on fluorides of Cr and Co, the method favoured the metal's higher valence by about 0.2 eV per metal atom, which bears on the energy above the hull.", "A label such as F1 counts that element's sites, in the structure's order.", "The formation energy is relative to bcc K, Fe's fitted energy and F₂'s fitted energy.", "In our tests on five chlorides and bromides, the gap in r²SCAN with a U was up to 1.5 eV too narrow. We have tested no fluoride, whose gap may be several eV too narrow.", "r²SCAN+U can choose the wrong magnetic order, or give one to a crystal that really has none.", "With a U, an order of the d orbitals can distort a crystal far more than it really does."], "caution": "Some of these results are doubtful; see the notes after them.", "values": {"formation_energy_eV_per_atom": -2.661, "energy_above_hull_meV_per_atom": 0, "band_gap_eV": 0.64, "gap_is_direct": false, "least_direct_gap_eV": 0.71, "density_g_per_cm3": 3.25, "volume_Å3_per_atom": 14.08, "magnetic_order": "ferromagnetic", "kind_of_order_is_decided_in_this_method": false, "net_moment_μB_per_formula_unit": 4.0, "dimensions_of_bonding": 3, "is_polar": false, "nearest_neighbours_Å": {"Fe–F": 1.79, "K–F": 2.75}, "neighbours": {"K": "12 F at 2.75 to 2.97 Å [KF₁₂ anticuboctahedron]", "Fe": "6 F (4 at 1.79 and 2 at 1.95 Å) [FeF₆ octahedron]", "F1": "1 Fe at 1.95 Å and 4 K (1 at 2.75, 2 at 2.78 and 1 at 2.83 Å)", "F2": "1 Fe at 1.79 Å and 4 K (1 at 2.86, 2 at 2.88 and 1 at 2.97 Å)"}, "shortest_distances_of_other_pairs_Å": {"K–Fe": 3.52, "K–K": 3.69}, "lowest_mixture_of_other_formulas": [{"formula": "K3FeF6", "space_group": "P2_1/c", "share_of_atoms": 0.556, "formation_energy_eV_per_atom": -2.945, "structure_is_by_analogy": true}, {"formula": "KFeF6", "space_group": "R-3m", "share_of_atoms": 0.444, "formation_energy_eV_per_atom": -2.25, "structure_is_by_analogy": true}], "energy_above_that_mixture_meV_per_atom": -26}, "structure": {"cell": {"a": 9.987, "b": 5.513, "c": 4.602, "beta": 90.46}, "sites": [["K", "4i", 0.3256, 0, 0.7109], ["Fe", "2a", 0, 0, 0], ["F", "4i", 0.1676, 0, 0.2184], ["F", "8j", 0.0696, 0.2334, 0.7751]], "relaxed_in": "r²SCAN+U (U = 2.5 eV on Fe)", "before_relaxation": {"source": "a calculated one, made by putting other elements into a structure from the Materials Project or the Crystallography Open Database and relaxing it with the learned potential PET-OMat", "space_group": "P-3m1", "cell": {"a": 5.769, "c": 4.771}, "sites": [["K", "2d", "1/3", "2/3", 0.2911], ["Fe", "1a", 0, 0, 0], ["F", "6i", 0.1551, 0.8449, 0.7809]]}}, "notes_on_the_results": {"notes": ["Another state ties with parallel spins, which are shown by convention.", "The crystal's relaxation began in space group P-3m1 with 9 atoms in the primitive cell, and didn't keep that symmetry.", "Another structure of this formula, one built by analogy with a form of K₂MnF₆, in space group Cmc2_1, lies 2 meV per atom above the crystal, which counts as a tie, and its volume is about 3% larger.", "The magnetic order is undecided, since the lowest states are too close to rank with confidence.", "The starting structure's symmetry leaves electrons in a partly filled degenerate level, so strains that split it were tried too, and led to this state.", "Occupations of the d shells' natural orbitals, out of 1 for each spin, with U = 2.5 eV on Fe: Fe, majority 0.99 × 4, 0.60 and minority 0.33, 0.29, 0.15, 0.14, 0.13.", "The electrons with a U may settle in several states, and this is the lowest that a search found in this cell. The orbitals with a U have less symmetry than the starting structure, and the atoms were free to follow.", "The band gap is indirect, from Γ to a point near k = (0.09, 0.49, −0.5). Both edges of the gap belong to the majority spin. The least direct gap within one spin lies at a point near k = (0.06, 0.43, 0.5). Here k is in the reciprocal axes of the conventional cell."]}, "run_times": {"relaxation_and_ground_state": ["r²SCAN+U single point, 7 runs (9 atoms, 80 k-points, spin-polarised): 9 to 47 s each on 4 vCPUs, summing to 3.8 min.", "r²SCAN+U single point, 3 runs (spin-polarised, light settings): from 9 s (18 atoms, 126 k-points) to 27 s (36 atoms, 96 k-points) on 16 vCPUs, summing to 52 s.", "r²SCAN+U search for the lowest filling of the orbitals, 5 runs (9 atoms, spin-polarised, light settings): from 14 s (24 k-points) to 4.2 min (36 k-points) on 4 vCPUs (Intel Xeon), summing to 8.6 min.", "r²SCAN+U relaxation, 8 runs (spin-polarised): from 12 s (9 atoms, 80 k-points, 5 steps) to 73 s (18 atoms, 96 k-points, 15 steps) on 16 vCPUs, summing to 3.7 min.", "r²SCAN+U relaxation (9 atoms, 80 k-points, spin-polarised, 7 steps): 24 s on 4 vCPUs (Intel Xeon).", "r²SCAN+U single point, 19 runs (9 atoms): from 6 s (243 k-points, light settings) to 38 s (175 k-points, spin-polarised, light settings) on 4 vCPUs, summing to 5.4 min.", "r²SCAN+U single point, 30 runs (spin-polarised): from 5 s (9 atoms, 160 k-points, light settings) to 37 s (18 atoms, 144 k-points, light settings) on 16 vCPUs, summing to 5.6 min.", "r²SCAN+U single point with band energies, 2 runs (9 atoms, 384 k-points, spin-polarised): 12 s (bands at 37 k-points) and 20 s (bands at 484 k-points) on 16 vCPUs (AMD EPYC).", "Together these used 4.1 vCPU-hours."]}}